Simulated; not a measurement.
{"formula": "Mg6MnS8", "space_group": "Fm-3m", "property": "surface energy and band edges", "of": {"face": "(1 0 0)", "terminations": ["Mg2MnS4, with S at 2.40 Å beneath it as cut", "S, with Mg4S2 at 0.18 Å beneath it as cut"]}, "method": {"name": "r²SCAN on a slab, with HSE06 for the band edges that are marked so", "program": "dft", "known_error": "Magnets with a gap are untested, and on ten faces of other crystals ionisation energies were on average 0.8 eV too low in r²SCAN and 0.4 eV off in HSE06, and up to 1.7 and 1.1 too low."}, "notes": ["The slab was started in the crystal's magnetic order, and no other was tried at the face.", "The band edges are the crystal's own, and leave out the face's states in the gap, which either side may hold.", "The moments are sizes, for each element's outermost atoms, however deep those lie. Each is within a sphere whose radius is about 0.4 of its atom's shortest bond, so a change in that bond at the face changes the value by that alone.", "The cut breaks 11.3 Mg–S (2.58 to 2.59 Å) and 1.9 Mn–S (2.40 Å) bonds per nm², for the two new faces together.", "The slab's two sides differ, so its energy and stress are their means, and any pair of numbers is in the order of the terminations.", "The slab's atoms weren't shaken in DFT, so any distortion that orders the orbitals at the face may have been missed. In our tests with a U on six faces whose ions have a choice of orbitals, shaking lowered two surface energies, by 12 and 23%.", "The slab is bare and stoichiometric. A learned potential (PET-OMat) chose its cut and starting positions, from which r²SCAN relaxed it, with its middle held. A reconstruction may have been missed.", "The remaining notes are on the crystal's structure and ground state.", "r²SCAN can choose the wrong magnetic order, or give one to a crystal that really has none."], "caution": "The crystal's structure or ground state is in some doubt; see the notes after the results.", "values": {"mean_surface_energy_J_per_m2": 0.49, "ionisation_energy_eV": [5.93, 5.67], "electron_affinity_eV": [4.94, 4.68], "ionisation_energy_hse06_eV": [6.24, 6.0], "electron_affinity_hse06_eV": [4.91, 4.66], "empty_surface_states_below_conduction_bottom_eV": 0.26, "mean_tensile_surface_stress_averaged_over_directions_N_per_m": 1.3, "outer_atoms_move_out_from_slab_middle_A": [{"Mg": -0.1, "Mn": -0.28, "S": 0.01}, {"S": 0.2}], "moment_within_spheres_of_topmost_atoms_μB": [{"Mn": 3.05}, {"Mn": 3.13}], "their_moment_within_spheres_in_the_crystal_μB": [{"Mn": 3.12}, {"Mn": 3.12}]}, "structure": {"cell": {"a": 10.321}, "sites": [["Mg", "24d", 0, 0.25, 0.25], ["Mn", "4a", 0, 0, 0], ["S", "8c", 0.25, 0.25, 0.25], ["S", "24e", 0.2322, 0, 0]], "relaxed_in": "r²SCAN", "starting_structure": "a calculated one, made by putting other elements into a structure from the Materials Project or the Crystallography Open Database and relaxing it with the learned potential PET-OMat", "slab": {"atoms": 60, "thickness_A": 20.6, "surface_cell": {"a": 7.3, "b": 7.3, "gamma": 90.0}}}, "ground_state": {"method": "r²SCAN", "program": "dft", "energy_above_hull_meV_per_atom": 14, "magnetic_order": "antiferromagnetic"}, "notes_on_the_results": {"notes": ["The remaining notes are on the crystal's structure and ground state.", "Without a U, the gap in r²SCAN of a compound with moments on an open d shell can be several times too narrow."]}, "run_times": {"this_property": ["The learned potential PET-OMat, first guess at the structure, which DFT may not use (30 atoms): 9 s on 4 vCPUs (AMD EPYC).", "The learned potential PET-OMat, screening and relaxations of candidate slabs, 5 runs: from 10 s (at most 96 atoms) to 4.6 min (at most 200 atoms, 2 faces) on 16 vCPUs, summing to 9.7 min.", "r²SCAN single point, 15 runs (spin-polarised): from 14 s (30 atoms, 4×4×4 k-mesh) to 8.4 min (180 atoms, 6 k-points, cell with vacuum) on 16 vCPUs (AMD EPYC), summing to 37 min.", "r²SCAN single point (30 atoms, 9 k-points, spin-polarised, cell with vacuum): 31 s on 4 vCPUs (AMD EPYC).", "r²SCAN single point, 2 runs (180 atoms, 20 k-points, spin-polarised, cell with vacuum): 14 min each on 32 vCPUs (Intel Xeon).", "r²SCAN relaxation in a fixed cell, 6 runs (spin-polarised, cell with vacuum): from 21 s (30 atoms, 16 k-points, 4 steps) to 7.9 min (180 atoms, 4 k-points, 6 steps) on 16 vCPUs (AMD EPYC), summing to 17 min.", "r²SCAN single point with band energies, 4 runs (spin-polarised): from 11 s (30 atoms, 32 k-points, bands at 1 k-point) to 14 min (180 atoms, 6 k-points, bands at 14 k-points, cell with vacuum) on 16 vCPUs (AMD EPYC), summing to 18 min.", "r²SCAN single point with band energies (30 atoms, 18 k-points, bands at 1 k-point, spin-polarised): 20 s on 4 vCPUs (AMD EPYC).", "HSE06 single point with band energies (30 atoms, 18 k-points, bands at 1 k-point, spin-polarised): 28 s on 16 vCPUs (AMD EPYC).", "HSE06 single point with band energies (30 atoms, 18 k-points, bands at 1 k-point, spin-polarised): 26 s on 32 vCPUs (AMD EPYC).", "PBEsol+U single point, 6 runs (30 atoms, 4 k-points, spin-polarised): 12 to 20 s each on 4 vCPUs (AMD EPYC), summing to 93 s.", "PBEsol+U search for the lowest filling of the orbitals (30 atoms, 4 k-points, spin-polarised, light settings): 8 s on 4 vCPUs (AMD EPYC).", "HSE06 single point, 3 runs (spin-polarised, cell with vacuum): from 1.8 min (30 atoms, 9 k-points) to 24 min (120 atoms, 4 k-points) on 16 vCPUs (AMD EPYC), summing to 33 min.", "Together these used 46 vCPU-hours.", "These runs were for 4 cuts of its faces together."]}}